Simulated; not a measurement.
{"formula": "Cu3(PO4)2·H2O", "space_group": "C2/c", "property": "magnetic ground state among collinear orders", "method": {"name": "r²SCAN", "program": "dft", "known_error": "On insulators without a U in our tests, it told rightly whether a magnet has a net moment or is an antiferromagnet in 124 of 135, missed measured ordered moments by 0.4 μB on average, and gave an order to 9 of 22 that really have none. Its competing phases and elements may have used any of our builds. Put on one zero, their energies agreed within 0.13 meV per atom in nine of ten, but about one magnetic run in fifty ended in another state."}, "notes": ["The moments are spins alone, and a site's is that within a sphere whose radius is about 0.4 of its atom's shortest bond.", "A label such as Cu1 counts that element's sites, in the structure's order."], "caution": "Some of these results are doubtful; see the notes after them.", "values": {"magnetic_order": "antiferromagnetic", "kind_of_order_is_decided_in_this_method": true, "net_moment_μB_per_formula_unit": 0.0, "site_moments_μB": {"Cu1": [0.7, -0.7], "Cu2": [0.71, -0.71], "Cu3": [0.71, -0.71], "O1": [0.05, -0.05], "O3": [0.09, -0.09, 0.0], "O5": [0.04, -0.04], "O6": [0.05, -0.05]}, "list_of_orders": [{"order": "the ground state's order (spins opposed in all of the Cu3–Cu3 pairs at 3.03 Å, all of the Cu1–Cu3 pairs at 3.10 Å, half of the Cu1–Cu2 pairs at 3.40 Å and none of the Cu1–Cu1 pairs at 3.63 Å)", "energy_meV_per_magnetic_atom": -13.4}, {"order": "spins opposed in all of the Cu3–Cu3 pairs at 3.03 Å, all of the Cu1–Cu3 pairs at 3.10 Å, all of the Cu1–Cu2 pairs at 3.40 Å and none of the Cu1–Cu1 pairs at 3.63 Å", "energy_meV_per_magnetic_atom": -11.2}, {"order": "spins opposed in all of the Cu3–Cu3 pairs at 3.03 Å, all of the Cu1–Cu3 pairs at 3.10 Å, all of the Cu1–Cu2 pairs at 3.40 Å and all of the Cu1–Cu1 pairs at 3.63 Å", "energy_meV_per_magnetic_atom": -11.1}, {"order": "parallel spins", "energy_meV_per_magnetic_atom": 0}]}, "structure": {"cell": {"a": 17.834, "b": 6.181, "c": 12.169, "beta": 104.38}, "sites": [["Cu", "8f", 0.0895, 0.1887, 0.3612], ["Cu", "8f", 0.1137, 0.4082, 0.6826], ["Cu", "8f", 0.2619, 0.4071, 0.0992], ["H", "8f", 0.0299, -0.0044, 0.136], ["H", "8f", 0.0466, 0.2357, 0.0951], ["P", "8f", 0.068, 0.3197, 0.9031], ["P", "8f", 0.2471, 0.1054, 0.6437], ["O", "8f", 0.0185, 0.261, 0.6256], ["O", "8f", 0.0213, 0.1534, 0.1468], ["O", "8f", 0.0829, 0.4929, 0.324], ["O", "8f", 0.0968, 0.3833, 0.0267], ["O", "8f", 0.1109, 0.1188, 0.8723], ["O", "8f", 0.1632, 0.1671, 0.6231], ["O", "8f", 0.2039, 0.2062, 0.3892], ["O", "8f", 0.2151, 0.4471, 0.2293], ["O", "8f", 0.2446, 0.4036, 0.9273]], "relaxed_in": "r²SCAN", "starting_structure": "a measured one from the Crystallography Open Database"}, "ground_state": {"method": "r²SCAN", "program": "dft", "energy_above_hull_meV_per_atom": 1}, "notes_on_the_results": {"notes": ["By their coarse meshes of k-points, the list's energies can be several meV off.", "Spins are opposed in all of the Cu3–Cu3 pairs at 3.04 Å and in all of the Cu1–Cu3 pairs at 3.11 Å.", "This is the lowest state found from 76 collinear starts. The list's distances and energies, per Cu, are from rougher runs with fewer k-points, on the structure relaxed from parallel spins. With the two compared states relaxed and with the full k-points, this state lies 14.1 meV per Cu below parallel spins. The list leaves out further states, from −10.7 up.", "Without a U, the gap in r²SCAN of a compound with moments on an open d shell can be several times too narrow."]}}